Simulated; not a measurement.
{"material": "amorphous Sc₀.₇Si₀.₃O₁.₆₅ on InGaAs₂", "family": "amorphous insulators on silicon, germanium and other cubic channels", "design": {"channel": "InGaAs2", "host": "Sc", "guest": "Si", "share": 0.3, "nitrogen": 0}, "what": "one cell of amorphous Sc₀.₇Si₀.₃O₁.₆₅", "formula": "Sc28O66Si12", "method": "Quenched from the melt with the learned potential PET-MAD, which also gave the vibrations, and relaxed with its cell in r²SCAN (our DFT code). The gap with vibrations is from one snapshot, so its difference from the gap at rest is noisy. A gap is at Γ. It passes over one filled level for every 20 anions, and up to as many empty ones that are spread over fewer than ten atoms. The number of empty levels that are passed over is 0 in r²SCAN, 0 in HSE06, and in dielectric-dependent PBE0 0 at rest and 1 in the snapshot. So those four gaps may not all end on the same level. With no empty level passed over in each, and the same filled ones, the gaps would be 4.55, 5.84, 6.91 and 6.60 eV. Our DFT code is version 0.2.0, and VASP is version 6.6.1, in our patched build r10. PET-MAD gives forces in two ways, as the gradient of its energy and by a quicker direct prediction, which needn't agree with it. This cell was quenched with the gradient, and the glasses in the method's own check against measurements with the direct forces. The optical permittivity is from r²SCAN in VASP.", "check_against_measurements": {"summary": "This method failed its check, against internal photoemission from one group on 12 channels and photoemission from seven groups on silicon. Between channels, a change in the insulator's conduction edge over the channel's valence edge was 0.68 eV off (root mean square), where 0.5 was allowed and predicting no change gives 0.70. A change of insulator was 0.69 eV off for electrons, against 0.64, and 0.87 for holes, against 0.92. Without silica, both were about twice as far off as predicting no change. Against internal photoemission, the conduction edges of insulators other than silica lay 0.5 eV too low on silicon, on average, and 0.5 eV too high on germanium. Barriers for holes were 0.7 eV too high on average, and Al₂O₃'s and HfO₂'s on silicon 0.9 to 2.3 eV too high. Nine of the alloy channels weren't compared, SiGe among them. The channel's gap, which the barrier for electrons subtracts, is unchecked, as are the density, the permittivity and the bonds.", "properties": {}}, "caveats": ["By our own rule, a cell is partly crystallised if its cations' strongest Bragg peak is over half a perfect crystal's. Glassy ones have 0.15 to 0.4 of it, and some lie between.", "The hybrid's gaps of these glasses can miss those of real films by about 2 eV either way. Silica's is 9.9 eV against a measured 8.9 (Afanas'ev and Stesmans, 2000)."], "quench_ps": 14.1, "partly_crystallised": false, "density_g_cm3": 3.372, "optical_permittivity_zz": 3.588, "gap_ev": {"r2scan": 4.555, "hse06": 5.839, "dielectric_dependent_pbe0": 6.912, "dielectric_dependent_pbe0_with_vibrations": 6.678}, "cations": {"Sc": {"anions_around": 6.0, "median_bond_angstrom": 2.12}, "Si": {"anions_around": 4.083, "median_bond_angstrom": 1.627}}, "largest_force_left_ev_angstrom": 0.043, "structure_from_learned_potential": {"lattice_angstrom": [[10.953, 0.0, 0.0], [0.0, 10.953, 0.0], [0.0, 0.0, 10.953]], "sites_fractional": [["O", 0.2116, 0.9813, 0.9873], ["Si", 0.6721, 0.8974, 0.493], ["O", 0.0822, 0.6601, 0.1715], ["O", 0.3388, 0.902, 0.4804], ["Sc", 0.6466, 0.935, 0.9301], ["Sc", 0.0643, 0.6907, 0.7234], ["Sc", 0.3135, 0.5647, 0.6644], ["Sc", 0.6159, 0.9874, 0.2076], ["Sc", 0.8104, 0.4141, 0.3587], ["Sc", 0.919, 0.9723, 0.3969], ["O", 0.4693, 0.9751, 0.9961], ["O", 0.2645, 0.605, 0.3531], ["O", 0.9721, 0.5038, 0.3078], ["O", 0.5089, 0.653, 0.3257], ["O", 0.5557, 0.5045, 0.158], ["O", 0.4364, 0.5823, 0.8182], ["O", 0.5045, 0.1888, 0.8303], ["Sc", 0.8717, 0.7733, 0.0257], ["O", 0.0038, 0.8778, 0.1282], ["O", 0.7902, 0.0409, 0.2682], ["O", 0.8071, 0.3651, 0.5305], ["O", 0.969, 0.101, 0.0405], ["O", 0.4402, 0.393, 0.6504], ["Sc", 0.37, 0.093, 0.9057], ["O", 0.8707, 0.4687, 0.7477], ["O", 0.5624, 0.2153, 0.512], ["O", 0.0667, 0.0682, 0.3253], ["O", 0.2805, 0.5173, 0.1132], ["O", 0.9136, 0.2536, 0.3107], ["O", 0.3442, 0.2461, 0.4838], ["O", 0.2213, 0.8526, 0.223], ["O", 0.2473, 0.7647, 0.9434], ["Sc", 0.7882, 0.6491, 0.7815], ["Si", 0.0547, 0.217, 0.3117], ["Si", 0.2109, 0.2915, 0.5345], ["Si", 0.5255, 0.6839, 0.8851], ["O", 0.6178, 0.3703, 0.9697], ["O", 0.0463, 0.6194, 0.5453], ["O", 0.0651, 0.8708, 0.8043], ["Si", 0.1974, 0.8823, 0.8701], ["O", 0.3285, 0.3267, 0.2418], ["Sc", 0.3635, 0.7638, 0.3666], ["Si", 0.7609, 0.4136, 0.6609], ["O", 0.54, 0.2604, 0.1657], ["O", 0.4595, 0.6988, 0.0214], ["O", 0.7182, 0.0552, 0.8075], ["O", 0.9829, 0.98, 0.5723], ["Sc", 0.5841, 0.6061, 0.4946], ["Sc", 0.4849, 0.3786, 0.8311], ["O", 0.7557, 0.5831, 0.4133], ["Si", 0.9839, 0.1854, 0.9165], ["Sc", 0.3576, 0.8549, 0.0795], ["Sc", 0.2886, 0.5773, 0.9478], ["O", 0.6755, 0.5383, 0.6539], ["O", 0.0263, 0.4567, 0.0692], ["Sc", 0.1246, 0.5198, 0.4231], ["Si", 0.0824, 0.7958, 0.227], ["O", 0.4235, 0.0884, 0.2677], ["Sc", 0.216, 0.3466, 0.0676], ["O", 0.4117, 0.6629, 0.5523], ["O", 0.1506, 0.5418, 0.8146], ["Sc", 0.1105, 0.0365, 0.6804], ["Si", 0.9754, 0.5563, 0.1656], ["O", 0.7366, 0.997, 0.5836], ["O", 0.3322, 0.3897, 0.9191], ["O", 0.587, 0.9704, 0.396], ["Sc", 0.9977, 0.4566, 0.8848], ["Sc", 0.6146, 0.125, 0.6653], ["O", 0.1197, 0.3035, 0.4147], ["O", 0.7973, 0.8407, 0.8696], ["Sc", 0.1142, 0.0393, 0.1336], ["O", 0.7869, 0.8401, 0.418], ["O", 0.8478, 0.6255, 0.1349], ["Sc", 0.5927, 0.6934, 0.1635], ["Sc", 0.8279, 0.1729, 0.1548], ["Si", 0.4034, 0.2108, 0.19], ["Sc", 0.3952, 0.4998, 0.2657], ["Sc", 0.8591, 0.9446, 0.7235], ["Sc", 0.8904, 0.6941, 0.4728], ["O", 0.5265, 0.8123, 0.8126], ["O", 0.6857, 0.3045, 0.7305], ["O", 0.4778, 0.842, 0.2141], ["O", 0.4813, 0.013, 0.6313], ["Sc", 0.4097, 0.8378, 0.6452], ["O", 0.9405, 0.6454, 0.8904], ["O", 0.5003, 0.4356, 0.4235], ["Sc", 0.4338, 0.0583, 0.4568], ["O", 0.2781, 0.9679, 0.7738], ["O", 0.8671, 0.2766, 0.9309], ["O", 0.0998, 0.2777, 0.9163], ["O", 0.2155, 0.4352, 0.5659], ["Sc", 0.6971, 0.2149, 0.9023], ["O", 0.6952, 0.842, 0.0973], ["O", 0.2431, 0.734, 0.6959], ["O", 0.6593, 0.6338, 0.914], ["O", 0.5991, 0.7891, 0.5591], ["Si", 0.4695, 0.329, 0.5194], ["O", 0.8783, 0.7528, 0.6541], ["O", 0.7478, 0.3533, 0.1827], ["Si", 0.617, 0.3782, 0.1172], ["O", 0.6896, 0.0949, 0.0505], ["O", 0.3275, 0.1814, 0.0642], ["O", 0.168, 0.1959, 0.632], ["O", 0.0126, 0.8047, 0.3577], ["O", 0.1165, 0.2285, 0.1791], ["O", 0.9785, 0.0961, 0.7973]]}, "structure_after_r2scan": {"lattice_angstrom": [[10.948, 0.009, 0.024], [0.009, 10.954, -0.19], [0.024, -0.19, 10.893]], "sites_fractional": [["O", 0.2181, 0.9771, 0.9784], ["Si", 0.6717, 0.8945, 0.4891], ["O", 0.0862, 0.6623, 0.1689], ["O", 0.3367, 0.9027, 0.4845], ["Sc", 0.6478, 0.9369, 0.9298], ["Sc", 0.0545, 0.6869, 0.7275], ["Sc", 0.3141, 0.5607, 0.6746], ["Sc", 0.6077, 0.991, 0.2077], ["Sc", 0.8131, 0.4163, 0.3571], ["Sc", 0.9104, 0.975, 0.4017], ["O", 0.4728, 0.9757, 0.9995], ["O", 0.2653, 0.6082, 0.357], ["O", 0.9744, 0.5131, 0.3105], ["O", 0.5062, 0.6598, 0.3328], ["O", 0.5585, 0.5109, 0.1619], ["O", 0.4366, 0.577, 0.8246], ["O", 0.5078, 0.1865, 0.8293], ["Sc", 0.8649, 0.7709, 0.0258], ["O", 0.9982, 0.8757, 0.1248], ["O", 0.78, 0.0469, 0.273], ["O", 0.8077, 0.3611, 0.5262], ["O", 0.9633, 0.1029, 0.037], ["O", 0.4378, 0.3935, 0.6527], ["Sc", 0.3718, 0.088, 0.9054], ["O", 0.8732, 0.4698, 0.7424], ["O", 0.5616, 0.2152, 0.511], ["O", 0.0548, 0.0655, 0.3205], ["O", 0.2831, 0.5132, 0.1191], ["O", 0.9179, 0.2603, 0.302], ["O", 0.3437, 0.2448, 0.4841], ["O", 0.2164, 0.8597, 0.221], ["O", 0.243, 0.7605, 0.9514], ["Sc", 0.7834, 0.6488, 0.7788], ["Si", 0.0556, 0.2132, 0.3072], ["Si", 0.209, 0.2896, 0.5347], ["Si", 0.5245, 0.6819, 0.8896], ["O", 0.6166, 0.3712, 0.971], ["O", 0.0528, 0.6258, 0.5465], ["O", 0.0671, 0.8692, 0.7976], ["Si", 0.2101, 0.8585, 0.8448], ["O", 0.3267, 0.328, 0.2492], ["Sc", 0.3574, 0.7719, 0.3585], ["Si", 0.7615, 0.4116, 0.6584], ["O", 0.5416, 0.2699, 0.1721], ["O", 0.4563, 0.6985, 0.0252], ["O", 0.7197, 0.0526, 0.8038], ["O", 0.986, 0.9738, 0.5723], ["Sc", 0.5816, 0.6077, 0.4983], ["Sc", 0.4828, 0.3736, 0.833], ["O", 0.7555, 0.5822, 0.4176], ["Si", 0.9833, 0.1857, 0.9148], ["Sc", 0.3524, 0.8596, 0.075], ["Sc", 0.2874, 0.5758, 0.9563], ["O", 0.6738, 0.5351, 0.6553], ["O", 0.0286, 0.4567, 0.0689], ["Sc", 0.1288, 0.5194, 0.4244], ["Si", 0.0789, 0.7998, 0.2245], ["O", 0.4308, 0.0932, 0.2672], ["Sc", 0.2173, 0.3427, 0.0673], ["O", 0.4106, 0.6612, 0.569], ["O", 0.1498, 0.5421, 0.813], ["Sc", 0.1139, 0.0333, 0.6799], ["Si", 0.9784, 0.5597, 0.1666], ["O", 0.7443, 0.9982, 0.5731], ["O", 0.328, 0.3887, 0.9179], ["O", 0.5823, 0.9627, 0.395], ["Sc", 0.9969, 0.4544, 0.8829], ["Sc", 0.6217, 0.1263, 0.6606], ["O", 0.119, 0.2995, 0.4145], ["O", 0.7971, 0.8401, 0.8682], ["Sc", 0.1103, 0.0323, 0.1205], ["O", 0.7842, 0.8342, 0.4097], ["O", 0.8508, 0.627, 0.1366], ["Sc", 0.5877, 0.6995, 0.1672], ["Sc", 0.823, 0.1714, 0.1578], ["Si", 0.4064, 0.2153, 0.1928], ["Sc", 0.3967, 0.5008, 0.2697], ["Sc", 0.8624, 0.9422, 0.7228], ["Sc", 0.8938, 0.6945, 0.4674], ["O", 0.525, 0.8076, 0.8162], ["O", 0.688, 0.3043, 0.7293], ["O", 0.4696, 0.8443, 0.2146], ["O", 0.4891, 0.0129, 0.6287], ["Sc", 0.4158, 0.8406, 0.6477], ["O", 0.9377, 0.6445, 0.888], ["O", 0.4993, 0.4362, 0.4268], ["Sc", 0.4332, 0.0582, 0.4589], ["O", 0.2861, 0.9667, 0.767], ["O", 0.8693, 0.2814, 0.9228], ["O", 0.1024, 0.2728, 0.9168], ["O", 0.2155, 0.4345, 0.5674], ["Sc", 0.6984, 0.2154, 0.9009], ["O", 0.6904, 0.8441, 0.0984], ["O", 0.2472, 0.7469, 0.7247], ["O", 0.6603, 0.6367, 0.9186], ["O", 0.6019, 0.7908, 0.5625], ["Si", 0.4686, 0.3291, 0.5194], ["O", 0.8755, 0.7497, 0.6525], ["O", 0.7504, 0.357, 0.1805], ["Si", 0.6187, 0.3833, 0.1191], ["O", 0.6881, 0.0977, 0.0478], ["O", 0.3373, 0.1861, 0.0624], ["O", 0.1662, 0.1947, 0.6305], ["O", 0.0101, 0.8084, 0.3559], ["O", 0.1252, 0.2183, 0.1772], ["O", 0.978, 0.0938, 0.7943]]}, "run_times": ["r²SCAN and HSE06 on the channel's crystal in our DFT code (8 atoms): 279 s on 16 vCPUs (AMD EPYC).", "melt and quench of the insulator on the channel with PET-MAD, 10 runs (251 atoms): 614 to 1,369 s each on 16 vCPUs (AMD EPYC, Intel Xeon).", "r²SCAN relaxation of the stack in our DFT code, 10 runs (251 atoms): 253 to 1,105 s each on 16 vCPUs (AMD EPYC, Intel Xeon).", "melt, quench and vibrations of the glass with PET-MAD, on its energy's gradient, 6 runs (106 atoms): 4,862 to 5,026 s each on 4 vCPUs (AMD EPYC).", "r²SCAN relaxation of the glass in our DFT code, 6 runs (106 atoms): 108 to 220 s each on 16 vCPUs (AMD EPYC, Intel Xeon).", "levels of the glass in our DFT code, once with HSE06 and twice with dielectric-dependent PBE0, 6 runs (106 atoms): 182 to 493 s each on 16 vCPUs (AMD EPYC, Intel Xeon)."]}